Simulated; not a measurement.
{"formula": "LuPd2Si2", "space_group": "I4/mmm", "property": "surface energy and work function", "of": {"face": "(1 0 1)", "termination": "half a plane of Lu, with Pd at 0.94 Å beneath it as cut"}, "method": {"name": "r²SCAN on a slab", "program": "dft", "known_error": "In our r²SCAN tests, work functions were 0.2 eV too low on average and up to 0.7 (37 faces of 16 crystals), and five elements' mean surface energies within 21% of measurement; compounds' are untested."}, "notes": ["The surface stress is rough: in our test on one face of a metal, it went from 0.8 to 1.9 N/m with the mesh and the thickness.", "The cut leaves half of one plane on each side, and a face that ends in a whole plane can have very different values.", "The cut breaks 18.3 Lu–Pd (3.21 Å), 18.3 Lu–Si (3.10 Å), 9.1 Pd–Pd (2.88 Å) and 9.1 Pd–Si (2.44 Å) bonds per nm², for the two new faces together.", "The slab is bare and stoichiometric. A learned potential (PET-OMat) chose its cut and starting positions, from which r²SCAN relaxed it. A reconstruction may have been missed, and no other thickness was tried."], "values": {"surface_energy_J_per_m2": 1.64, "work_function_eV": 3.69, "tensile_surface_stress_averaged_over_directions_N_per_m": 0.6, "outer_atoms_move_out_from_slab_middle_A": {"Lu": -0.43}}, "structure": {"cell": {"a": 4.077, "c": 9.932}, "sites": [["Lu", "2a", 0, 0, 0], ["Pd", "4d", 0, 0.5, 0.25], ["Si", "4e", 0, 0, 0.385]], "relaxed_in": "r²SCAN", "starting_structure": "a calculated one from the Materials Project", "slab": {"atoms": 40, "thickness_A": 15.1, "surface_cell": {"a": 4.08, "b": 10.74, "gamma": 90.0}}}, "ground_state": {"method": "r²SCAN", "program": "dft", "energy_above_hull_meV_per_atom": 0, "magnetic_order": "none"}, "notes_on_the_results": {"notes": ["Another cut of this face gives 1.65 J/m², as the mean of its two sides."]}, "run_times": {"this_property": ["The learned potential PET-OMat, first guess at the structure, which DFT may not use (5 atoms): 9 s on 4 vCPUs (AMD EPYC).", "The learned potential PET-OMat, screening and relaxations of candidate slabs, 3 runs (at most 112 atoms): from 28 s (1 face) to 1.9 min (12 faces) on 16 vCPUs (AMD EPYC), summing to 2.9 min.", "r²SCAN relaxation in a fixed cell, 6 runs (cell with vacuum, 5 steps): from 18 s (15 atoms, 81 k-points) to 87 s (30 atoms, 45 k-points) on 16 vCPUs (Intel Xeon), summing to 6.5 min.", "r²SCAN single point, 8 runs: from 28 s (10 atoms, 1,400 k-points) to 2.0 min (30 atoms, 98 k-points, cell with vacuum) on 16 vCPUs (Intel Xeon), summing to 9.2 min.", "r²SCAN single point, 4 runs: from 22 s (5 atoms, 14×14×14 k-mesh) to 89 s (5 atoms, 2,548 k-points) on 4 vCPUs (Intel Xeon), summing to 4.4 min.", "Together these used 5.2 vCPU-hours.", "These runs were for 6 cuts of its faces together."]}}